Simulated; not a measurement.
{"material": "P6₃/mmc Ti₂GaC(0001) on P2₁/m Nb₂Se₃(10-1)", "family": "joints between two conductors", "design": {"substrate": "Nb2Se3", "film": "Ti2GaC", "fit": 1}, "method": "One abrupt interface between two stoichiometric slabs in vacuum, at 0 K, with the film strained to the substrate. Indices are on the axes of each space group's standard setting. Each crystal was relaxed beforehand in r²SCAN+rVV10 in VASP. The learned potential PET-MAD ranked its faces and endings, and with D3 chose the arrangement, and but for magnetic metals and some other magnets set the film's thinning and inner displacements and each slab's far face, which DFT holds as they are. r²SCAN+rVV10 in our DFT code (PAW, 480 eV, dipole correction) relaxed up to 6 Å on each side of the interface, and the same atoms of each slab alone, for up to three pairs of endings. The values are those of the pair with the highest work of separation less the cost of its two cuts, which is the potential's less what the bare slabs gain in DFT.", "check_against_measurements": {"summary": "The works were compared with published values for 30 pairs. The 6 pairs of solid elements, whose values rest on estimated surface energies, were 0.27 J/m² off (root mean square), but the 24 of a metal on a carbide, nitride or boride, mostly measured as liquid drops and then raised by 28% (the median by which the solid metals' calculated surface energies exceed their liquids' measured surface tensions), were 1.3 J/m² too high on average, and their differences hardly beat predicting none (1.15 against 1.26 J/m²). The work functions of 41 faces, nearly all of elements, were 0.31 eV off, and 0.11 eV too low on average. Works between other compounds, and the distance, are unchecked. About a fifth of the library was added after this comparison: most of its magnets, ordered alloys and semimetals, every crystal of over 24 atoms, and those with Pr, Nd or a noble gas.", "properties": {"work of separation": {"bar": "missed, with an error in a change of 1.18 J/m², against a bar of 0.45 and 1.44 for predicting no change", "least_change_taken_as_resolved": "1.45 J/m²"}, "contact potential": {"bar": "missed, with an error in a change of 0.41 eV, against a bar of 0.30 and 0.82 for predicting no change", "least_change_taken_as_resolved": "0.45 eV"}}}, "warnings": ["Nothing tests how far the two crystals would react in time, or whether this interface could be grown. Other faces, endings or oxygen contents can give very different values."], "substrate": {"formula": "Nb2Se3", "space_group": "P2_1/m", "lattice_lengths_A": [6.554, 3.453, 9.237], "face": "(10-1)", "cells_in_the_ending": 1, "outer_planes_before_relaxing": "Se₂, NbSe at 0.6 Å, Nb₂ at 1.8 Å, NbSe at 3.1 Å", "on_the_relaxed_bare_face": "each element's outermost atom lies at a depth of 0.0 Å for Se and 1.0 Å for Nb", "bare_work_function_eV": 4.84}, "film": {"formula": "Ti2GaC", "space_group": "P6_3/mmc", "lattice_lengths_A": [3.064, 3.064, 13.316], "face": "(0001)", "cells_in_the_ending": 1, "outer_planes_before_relaxing": "Ti, C at 1.1 Å, Ti at 2.3 Å", "on_the_relaxed_bare_face": "each element's outermost atom lies at a depth of 0.0 Å for Ti, 1.1 Å for C and 4.5 Å for Ga", "note": "The lattice lengths are the unstrained crystal's, and the bare levels the strained film's.", "bare_work_function_eV": 4.83}, "fit": "17 cells of Ti₂GaC(0001) on 4 of Nb₂Se₃(10-1), with [5-720] along [111], in 137.6 Å² and 216 atoms; the film is strained by +4.3% and −4.6% in the plane and +0.3% along its normal", "values": {"work_of_separation_J_per_m2": 2.72, "shortest_distance_across_A": 2.43, "contact_potential_eV": -0.02}, "standard_errors": {}, "definitions": {"work_of_separation_J_per_m2": "The energy to part the interface into two relaxed slabs, with the film still strained.", "shortest_distance_across_A": "The shortest distance between an atom of the substrate and one of the film.", "contact_potential_eV": "The film's work function less the substrate's, on the bare faces that join."}, "search": ["the learned potential PET-MAD, with D3's dispersion, relaxed 32 placings of 2 pairs of endings, and has a work of separation of 3.13 J/m² for this one", "Nb₂Se₃ ends, before relaxing and in one cell of its face, in Se₂, NbSe at 0.6 Å, Nb₂ at 1.8 Å, NbSe at 3.1 Å", "Ti₂GaC ends, before relaxing and in one cell of its face, in Ti, C at 1.1 Å, Ti at 2.3 Å"], "other_endings": [], "bonding": "shortest distance across 2.43 Å (Ti–Se, the film's atom first); contacts within 1.17 times their covalent radii and 0.7 Å of both atoms' shortest: Ti–Se 19.6 per nm² at 2.43–3.20 Å, Ti–Nb 3.6 per nm² at 2.91–3.18 Å", "structure": {"cell_A": [[3.453, 9.964, 0.0], [-13.811, 0.0, 0.0], [0.0, 0.0, 35.84]], "symbols": "Se Se Se Nb Nb Nb Nb Se Se Se Se Se Se Nb Nb Nb Nb Se Se Se Se Se Se Nb Nb Nb Nb Se Se Se Se Se Se Nb Nb Nb Nb Se Se Se Se Se Se Nb Nb Nb Nb Se Se Se Se Se Se Nb Nb Nb Nb Se Se Se Se Se Se Nb Nb Nb Nb Se Se Se Se Se Se Nb Nb Nb Nb Se Se Se Ga Ti C Ti Ga Ti C Ti Ga Ti C Ti Ga Ti C Ti Ga Ti C Ti Ga Ti C Ti Ga Ti C Ti Ga Ti C Ti Ga Ti C Ti Ga Ti C Ti Ga Ti C Ti Ga Ti C Ti Ga Ti C Ti Ga Ti C Ti Ga Ti C Ti Ga Ti C Ti Ga Ti C Ti Ga Ti C Ti Ga Ti C Ti Ga Ti C Ti Ga Ti C Ti Ga Ti C Ti Ga Ti C Ti Ga Ti C Ti Ga Ti C Ti Ga Ti C Ti Ga Ti C Ti Ga Ti C Ti Ga Ti C Ti Ga Ti C Ti Ga Ti C Ti Ga Ti C Ti Ga Ti C Ti Ga Ti C Ti", "substrate_atoms": 80, "positions_from_the_learned_potential_A": [[-9.49, 9.72, 6.76], [-7.77, 6.45, 6.63], [-9.49, 3.46, 7.12], [-7.76, 1.62, 7.59], [-7.77, 8.32, 8.34], [-9.5, 5.9, 8.47], [-9.49, 2.66, 9.64], [-7.77, 0.77, 9.93], [-9.49, 7.8, 10.14], [-7.76, 4.66, 10.28], [-9.5, 2.53, 12.58], [-7.77, 9.35, 12.59], [-9.52, 6.38, 12.99], [-7.76, 4.54, 13.23], [-7.66, 1.22, 14.26], [-9.51, 8.77, 14.34], [-9.27, 5.56, 15.43], [-7.73, 3.53, 15.61], [-9.53, 0.79, 16.08], [-7.72, 7.65, 15.95], [-6.04, 9.72, 6.76], [-4.32, 6.45, 6.63], [-6.04, 3.46, 7.12], [-4.31, 1.62, 7.59], [-4.31, 8.32, 8.34], [-6.04, 5.9, 8.47], [-6.04, 2.66, 9.64], [-4.31, 0.77, 9.93], [-6.04, 7.8, 10.14], [-4.31, 4.66, 10.28], [-6.06, 2.53, 12.5], [-4.28, 9.29, 12.56], [-6.02, 6.4, 12.98], [-4.33, 4.49, 13.3], [-4.52, 1.28, 14.25], [-6.01, 8.83, 14.33], [-6.14, 5.55, 15.43], [-4.4, 3.64, 15.83], [-6.07, 0.61, 16.24], [-4.31, 7.44, 15.93], [-2.58, 9.72, 6.76], [-0.86, 6.45, 6.63], [-2.58, 3.46, 7.12], [-0.86, 1.62, 7.59], [-0.86, 8.32, 8.34], [-2.59, 5.9, 8.47], [-2.59, 2.66, 9.64], [-0.86, 0.77, 9.93], [-2.59, 7.8, 10.14], [-0.86, 4.66, 10.28], [-2.6, 2.5, 12.59], [-0.84, 9.31, 12.62], [-2.57, 6.34, 13.02], [-0.85, 4.48, 13.33], [-0.65, 1.29, 14.2], [-2.57, 8.77, 14.38], [-2.64, 5.42, 15.44], [-0.78, 3.62, 15.86], [-2.57, 0.88, 15.88], [-0.96, 7.51, 16.13], [0.87, 9.72, 6.76], [-11.22, 6.45, 6.63], [0.87, 3.46, 7.12], [-11.22, 1.62, 7.59], [2.59, 8.32, 8.34], [0.86, 5.9, 8.47], [0.87, 2.66, 9.64], [-11.22, 0.77, 9.93], [0.87, 7.8, 10.14], [-11.22, 4.66, 10.28], [-12.91, 2.57, 12.49], [2.51, 9.3, 12.62], [0.86, 6.37, 13.0], [-11.23, 4.51, 13.35], [-11.35, 1.31, 14.24], [0.82, 8.72, 14.45], [0.78, 5.64, 15.44], [-11.22, 3.86, 15.94], [-12.93, 0.57, 16.12], [-11.17, 7.44, 16.1], [-0.18, 5.99, 29.21], [-1.97, 6.19, 27.08], [-1.15, 4.63, 25.93], [-0.13, 6.01, 24.78], [-1.92, 6.21, 22.62], [-0.12, 5.99, 20.46], [-1.15, 4.63, 19.27], [-1.97, 6.21, 18.21], [-11.14, 7.16, 29.21], [0.87, 7.36, 27.08], [1.69, 5.81, 25.93], [-11.1, 7.18, 24.78], [0.93, 7.38, 22.62], [-11.1, 7.17, 20.45], [1.66, 5.8, 19.29], [0.85, 7.35, 18.16], [-8.3, 8.33, 29.21], [-10.1, 8.53, 27.08], [-9.27, 6.98, 25.93], [-8.25, 8.35, 24.78], [-10.04, 8.56, 22.62], [-8.28, 8.33, 20.47], [-9.31, 6.97, 19.28], [-10.1, 8.56, 18.18], [-5.66, 6.57, 29.21], [-7.46, 6.78, 27.08], [-6.63, 5.22, 25.93], [-5.61, 6.59, 24.78], [-7.4, 6.8, 22.62], [-5.63, 6.57, 20.48], [-6.63, 5.2, 19.32], [-7.48, 6.71, 18.22], [-2.82, 7.75, 29.21], [-4.61, 7.95, 27.08], [-3.79, 6.39, 25.93], [-2.77, 7.76, 24.78], [-4.56, 7.97, 22.62], [-2.77, 7.77, 20.5], [-3.79, 6.4, 19.33], [-4.65, 7.95, 18.3], [0.03, 8.92, 29.21], [-1.77, 9.12, 27.08], [-0.95, 7.56, 25.93], [0.08, 8.94, 24.78], [-1.71, 9.14, 22.62], [0.08, 8.93, 20.48], [-0.95, 7.56, 19.38], [-1.79, 9.08, 18.22], [-0.58, 0.13, 29.21], [-2.38, 0.33, 27.08], [1.9, 8.74, 25.93], [-0.53, 0.14, 24.78], [-2.32, 0.35, 22.62], [-0.55, 0.14, 20.5], [1.9, 8.72, 19.31], [-2.4, 0.32, 18.26], [-11.55, 1.3, 29.21], [0.47, 1.5, 27.08], [-9.07, 9.91, 25.93], [-11.5, 1.32, 24.78], [0.52, 1.52, 22.62], [-11.5, 1.32, 20.49], [-9.08, 9.91, 19.37], [0.42, 1.5, 18.31], [-5.46, 9.5, 29.21], [-7.25, 9.71, 27.08], [-6.43, 8.15, 25.93], [-5.41, 9.52, 24.78], [-7.2, 9.73, 22.62], [-5.42, 9.53, 20.49], [-6.46, 8.13, 19.34], [-7.26, 9.67, 18.21], [-6.07, 0.71, 29.21], [-7.86, 0.91, 27.08], [-3.59, 9.32, 25.93], [-6.02, 0.73, 24.78], [-7.81, 0.94, 22.62], [-6.02, 0.75, 20.47], [-3.6, 9.33, 19.34], [-7.87, 0.91, 18.18], [-3.22, 1.88, 29.21], [-5.02, 2.09, 27.08], [-4.2, 0.53, 25.93], [-3.17, 1.9, 24.78], [-4.96, 2.11, 22.62], [-3.19, 1.92, 20.46], [-4.22, 0.53, 19.31], [-5.01, 2.08, 18.15], [-0.38, 3.06, 29.21], [-2.17, 3.26, 27.08], [-1.35, 1.7, 25.93], [-0.33, 3.08, 24.78], [-2.12, 3.28, 22.62], [-0.34, 3.09, 20.46], [-1.4, 1.72, 19.32], [-2.2, 3.3, 18.11], [-11.35, 4.23, 29.21], [0.67, 4.43, 27.08], [-12.32, 2.88, 25.93], [-11.3, 4.25, 24.78], [0.72, 4.45, 22.62], [-11.29, 4.25, 20.44], [-12.3, 2.87, 19.3], [0.67, 4.39, 18.13], [-8.71, 2.47, 29.21], [-10.5, 2.67, 27.08], [-9.68, 1.12, 25.93], [-8.66, 2.49, 24.78], [-10.45, 2.69, 22.62], [-8.65, 2.5, 20.43], [-9.7, 1.09, 19.34], [-10.51, 2.62, 18.16], [-5.86, 3.64, 29.21], [-7.66, 3.84, 27.08], [-6.84, 2.29, 25.93], [-5.81, 3.66, 24.78], [-7.6, 3.87, 22.62], [-5.81, 3.66, 20.43], [-6.84, 2.3, 19.25], [-7.67, 3.91, 18.12], [-3.02, 4.81, 29.21], [-4.81, 5.02, 27.08], [-3.99, 3.46, 25.93], [-2.97, 4.83, 24.78], [-4.76, 5.04, 22.62], [-2.97, 4.83, 20.45], [-4.0, 3.47, 19.28], [-4.79, 5.03, 18.12], [-8.5, 5.4, 29.21], [-10.3, 5.6, 27.08], [-9.48, 4.05, 25.93], [-8.46, 5.42, 24.78], [-10.24, 5.63, 22.62], [-8.48, 5.4, 20.44], [-9.5, 4.03, 19.24], [-10.37, 5.6, 18.12]], "relaxed_positions_A": [[-9.49, 9.72, 6.76], [-7.77, 6.45, 6.63], [-9.49, 3.46, 7.12], [-7.76, 1.62, 7.59], [-7.77, 8.32, 8.34], [-9.5, 5.9, 8.47], [-9.49, 2.66, 9.64], [-7.77, 0.77, 9.93], [-9.49, 7.8, 10.14], [-7.76, 4.66, 10.28], [-9.51, 2.54, 12.63], [-7.77, 9.32, 12.59], [-9.52, 6.37, 13.05], [-7.77, 4.52, 13.28], [-7.65, 1.21, 14.28], [-9.51, 8.78, 14.35], [-9.23, 5.54, 15.48], [-7.7, 3.52, 15.67], [-9.53, 0.86, 16.14], [-7.74, 7.67, 16.01], [-6.04, 9.72, 6.76], [-4.32, 6.45, 6.63], [-6.04, 3.46, 7.12], [-4.31, 1.62, 7.59], [-4.31, 8.32, 8.34], [-6.04, 5.9, 8.47], [-6.04, 2.66, 9.64], [-4.31, 0.77, 9.93], [-6.04, 7.8, 10.14], [-4.31, 4.66, 10.28], [-6.06, 2.54, 12.52], [-4.31, 9.31, 12.58], [-6.03, 6.38, 13.02], [-4.32, 4.48, 13.34], [-4.5, 1.27, 14.26], [-6.03, 8.85, 14.37], [-6.15, 5.58, 15.48], [-4.42, 3.68, 15.9], [-6.05, 0.61, 16.25], [-4.28, 7.45, 15.9], [-2.58, 9.72, 6.76], [-0.86, 6.45, 6.63], [-2.58, 3.46, 7.12], [-0.86, 1.62, 7.59], [-0.86, 8.32, 8.34], [-2.59, 5.9, 8.47], [-2.59, 2.66, 9.64], [-0.86, 0.77, 9.93], [-2.59, 7.8, 10.14], [-0.86, 4.66, 10.28], [-2.59, 2.52, 12.61], [-0.82, 9.31, 12.64], [-2.58, 6.34, 13.05], [-0.85, 4.49, 13.38], [-0.69, 1.26, 14.24], [-2.59, 8.81, 14.36], [-2.59, 5.39, 15.46], [-0.76, 3.59, 15.94], [-2.6, 1.0, 15.94], [-0.97, 7.54, 16.17], [0.87, 9.72, 6.76], [-11.22, 6.45, 6.63], [0.87, 3.46, 7.12], [-11.22, 1.62, 7.59], [2.59, 8.32, 8.34], [0.86, 5.9, 8.47], [0.87, 2.66, 9.64], [-11.22, 0.77, 9.93], [0.87, 7.8, 10.14], [-11.22, 4.66, 10.28], [-12.92, 2.56, 12.54], [2.52, 9.3, 12.64], [0.85, 6.39, 13.07], [-11.25, 4.52, 13.44], [-11.35, 1.25, 14.26], [0.84, 8.81, 14.51], [0.73, 5.65, 15.5], [-11.22, 3.89, 16.02], [-12.92, 0.56, 16.15], [-11.18, 7.42, 16.14], [-0.16, 5.98, 29.26], [-1.95, 6.18, 27.13], [-1.13, 4.62, 25.97], [-0.11, 6.0, 24.83], [-1.89, 6.2, 22.67], [-0.12, 5.97, 20.5], [-1.15, 4.61, 19.32], [-1.92, 6.18, 18.24], [-11.12, 7.15, 29.26], [0.89, 7.35, 27.13], [1.72, 5.8, 25.97], [-11.07, 7.17, 24.83], [0.95, 7.37, 22.67], [-11.1, 7.15, 20.49], [1.68, 5.78, 19.34], [0.87, 7.33, 18.21], [-8.28, 8.32, 29.26], [-10.07, 8.52, 27.13], [-9.25, 6.97, 25.97], [-8.23, 8.34, 24.83], [-10.02, 8.55, 22.67], [-8.26, 8.31, 20.5], [-9.3, 6.95, 19.33], [-10.07, 8.52, 18.22], [-5.64, 6.56, 29.26], [-7.43, 6.77, 27.13], [-6.61, 5.21, 25.97], [-5.59, 6.58, 24.83], [-7.38, 6.79, 22.67], [-5.63, 6.56, 20.52], [-6.61, 5.18, 19.38], [-7.47, 6.67, 18.25], [-2.8, 7.74, 29.26], [-4.59, 7.94, 27.13], [-3.77, 6.38, 25.97], [-2.75, 7.75, 24.83], [-4.53, 7.96, 22.67], [-2.77, 7.76, 20.51], [-3.78, 6.38, 19.36], [-4.65, 7.89, 18.28], [0.05, 8.91, 29.26], [-1.75, 9.11, 27.13], [-0.93, 7.56, 25.97], [0.1, 8.93, 24.83], [-1.69, 9.13, 22.67], [0.08, 8.92, 20.51], [-0.93, 7.54, 19.41], [-1.77, 9.07, 18.24], [-0.56, 0.12, 29.26], [-2.36, 0.32, 27.13], [1.92, 8.73, 25.97], [-0.51, 0.14, 24.83], [-2.3, 0.34, 22.67], [-0.54, 0.12, 20.53], [1.92, 8.7, 19.35], [-2.38, 0.29, 18.29], [-11.53, 1.29, 29.26], [0.49, 1.49, 27.13], [-9.05, 9.9, 25.97], [-11.48, 1.31, 24.83], [0.54, 1.51, 22.67], [-11.48, 1.3, 20.5], [-9.06, 9.89, 19.39], [0.42, 1.49, 18.34], [-5.44, 9.49, 29.26], [-7.23, 9.7, 27.13], [-6.41, 8.14, 25.97], [-5.39, 9.51, 24.83], [-7.17, 9.72, 22.67], [-5.4, 9.51, 20.49], [-6.45, 8.12, 19.34], [-7.26, 9.66, 18.22], [-6.05, 0.7, 29.26], [-7.84, 0.9, 27.13], [-3.57, 9.31, 25.97], [-6.0, 0.72, 24.83], [-7.78, 0.93, 22.67], [-6.01, 0.73, 20.47], [-3.59, 9.31, 19.33], [-7.85, 0.9, 18.19], [-3.2, 1.87, 29.26], [-5.0, 2.08, 27.13], [-4.17, 0.52, 25.97], [-3.15, 1.89, 24.83], [-4.94, 2.1, 22.67], [-3.19, 1.9, 20.49], [-4.2, 0.51, 19.32], [-4.98, 2.06, 18.16], [-0.36, 3.05, 29.26], [-2.15, 3.25, 27.13], [-1.33, 1.69, 25.97], [-0.31, 3.07, 24.83], [-2.1, 3.27, 22.67], [-0.34, 3.07, 20.51], [-1.38, 1.7, 19.35], [-2.2, 3.29, 18.17], [-11.33, 4.22, 29.26], [0.69, 4.42, 27.13], [-12.3, 2.87, 25.97], [-11.28, 4.24, 24.83], [0.75, 4.44, 22.67], [-11.29, 4.22, 20.48], [-12.3, 2.85, 19.33], [0.68, 4.4, 18.18], [-8.69, 2.46, 29.26], [-10.48, 2.66, 27.13], [-9.66, 1.11, 25.97], [-8.64, 2.48, 24.83], [-10.42, 2.68, 22.67], [-8.64, 2.48, 20.44], [-9.69, 1.08, 19.35], [-10.49, 2.62, 18.18], [-5.84, 3.63, 29.26], [-7.64, 3.84, 27.13], [-6.82, 2.28, 25.97], [-5.79, 3.65, 24.83], [-7.58, 3.86, 22.67], [-5.81, 3.63, 20.46], [-6.82, 2.29, 19.25], [-7.67, 3.92, 18.16], [-3.0, 4.81, 29.26], [-4.79, 5.01, 27.13], [-3.97, 3.45, 25.97], [-2.95, 4.82, 24.83], [-4.74, 5.03, 22.67], [-2.97, 4.81, 20.49], [-3.99, 3.46, 19.32], [-4.77, 5.02, 18.18], [-8.48, 5.39, 29.26], [-10.28, 5.59, 27.13], [-9.46, 4.04, 25.97], [-8.43, 5.41, 24.83], [-10.22, 5.62, 22.67], [-8.48, 5.38, 20.5], [-9.49, 4.02, 19.29], [-10.34, 5.59, 18.17]], "largest_force_eV_per_A": 0.054}, "run_times": ["structure search with the learned potential PET-MAD and D3 (216 atoms): 282 s on 16 vCPUs (AMD EPYC).", "r²SCAN+rVV10 relaxation of a slab in our DFT code, 3 runs (80 to 216 atoms): 230 to 957 s each on 16 vCPUs (Intel Xeon).", "r²SCAN+rVV10 single point of a slab in our DFT code (216 atoms): 362 s on 60 vCPUs (AMD EPYC).", "r²SCAN+rVV10 single point of a slab in our DFT code, 2 runs (80 to 136 atoms): 169 to 682 s each on 16 vCPUs (Intel Xeon)."]}